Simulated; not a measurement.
{"formula": "C4H6N8O4", "space_group": "Fdd2", "property": "electric field gradients and quadrupole couplings", "method": {"name": "r²SCAN+rVV10", "program": "dft", "known_error": "In our tests on 74 crystals, 83 quadrupole couplings of various elements lay typically 10% from the measured ones, and within 25% four times in five, though small ones can be far off."}, "notes": ["The gradients are for atoms at rest. Vzz is the tensor's principal value of largest size. A coupling is the size of eQVzz/h, for the isotope's tabulated quadrupole moment Q (Stone, IAEA, INDC(NDS)-0833, 2021). A site's number counts its element's sites in the structure's order.", "Our tests had no ²H, and no ¹⁴N in a molecule. Where water or a CH₃, NH₃ or NH₄ group turns, a measured coupling is an average, and can be far smaller.", "The remaining notes are on the crystal's structure and ground state.", "In a crystal of molecules, the gap in r²SCAN+rVV10 was typically 35 to 45% narrower than by G₀W₀ in our tests."], "caution": "Some of these results are doubtful; see the notes after them.", "structure": {"cell": {"a": 14.369, "b": 27.378, "c": 4.009}, "sites": [["C", "16b", 0.0228, 0.0258, 0], ["C", "16b", 0.116, 0.4708, 0.7828], ["H", "16b", 0.0435, 0.4064, 0.6587], ["H", "16b", 0.0431, 0.0404, 0.7586], ["H", "16b", 0.0945, 0.2935, 0.493], ["O", "16b", 0.0136, 0.344, 0.5225], ["O", "16b", 0.0968, 0.1286, 0.7028], ["N", "16b", 0.0479, 0.4436, 0.6515], ["N", "16b", 0.0501, 0.1629, 0.8133], ["N", "16b", 0.0612, 0.2096, 0.7269], ["N", "16b", 0.1033, 0.0183, 0.2123]], "relaxed_in": "r²SCAN+rVV10", "starting_structure": "a measured one from the Crystallography Open Database"}, "values": {"sites": {"C1": {"Vzz_1e21_V_per_m2": -3.1, "asymmetry": 0.5}, "C2": {"Vzz_1e21_V_per_m2": 2.58, "asymmetry": 0.35}, "H1": {"Vzz_1e21_V_per_m2": 3.03, "asymmetry": 0.16, "isotope": "2H", "quadrupole_coupling_size_MHz": 0.21, "highest_NQR_line_MHz": 0.166}, "H2": {"Vzz_1e21_V_per_m2": 2.63, "asymmetry": 0.04, "isotope": "2H", "quadrupole_coupling_size_MHz": 0.181, "highest_NQR_line_MHz": 0.138}, "H3": {"Vzz_1e21_V_per_m2": 2.87, "asymmetry": 0.19, "isotope": "2H", "quadrupole_coupling_size_MHz": 0.198, "highest_NQR_line_MHz": 0.158}, "O1": {"Vzz_1e21_V_per_m2": 21.3, "asymmetry": 0.8, "isotope": "17O", "quadrupole_coupling_size_MHz": 13.2, "highest_NQR_line_MHz": 3.6}, "O2": {"Vzz_1e21_V_per_m2": -20.8, "asymmetry": 0.97, "isotope": "17O", "quadrupole_coupling_size_MHz": 12.9, "highest_NQR_line_MHz": 3.42}, "N1": {"Vzz_1e21_V_per_m2": -8.12, "asymmetry": 0.51, "Vzz_axis": "at 88° to the line to its nearest atom, an H", "isotope": "14N", "quadrupole_coupling_size_MHz": 4.01, "highest_NQR_line_MHz": 3.52}, "N2": {"Vzz_1e21_V_per_m2": 0.86, "asymmetry": 0.45, "Vzz_axis": "at 17° to its shortest bond (to O)", "isotope": "14N", "quadrupole_coupling_size_MHz": 0.426, "highest_NQR_line_MHz": 0.367}, "N3": {"Vzz_1e21_V_per_m2": 9.95, "asymmetry": 0.36, "Vzz_axis": "at 20° to its shortest bond (to N)", "isotope": "14N", "quadrupole_coupling_size_MHz": 4.92, "highest_NQR_line_MHz": 4.13}, "N4": {"Vzz_1e21_V_per_m2": -8.45, "asymmetry": 0.4, "Vzz_axis": "at 84° to the line to its nearest atom, an H", "isotope": "14N", "quadrupole_coupling_size_MHz": 4.18, "highest_NQR_line_MHz": 3.55}}}, "ground_state": {"method": "r²SCAN+rVV10", "program": "dft", "energy_above_hull_meV_per_atom": 432, "magnetic_order": "none"}, "notes_on_the_results": {"notes": ["By Löwdin's projections, N1's p orbital along the axis of Vzz holds 1.62 electrons, and the two across it 1.23 each on average; N3's p orbital along the axis of Vzz holds 0.97 electrons, and the two across it 1.45 each on average; N4's p orbital along the axis of Vzz holds 1.62 electrons, and the two across it 1.22 each on average. These counts move charge from anions to cations, so they compare only between sites with like neighbours, and to about 0.03 electron. In our tests such counts followed large changes of a gradient, but not always those of about 10%.", "Where the asymmetry is near 1, Vzz's sign and axis say little.", "The remaining notes are on the crystal's structure and ground state.", "Its volume ends 5% smaller than in the measured structure from which it began. The calculation leaves out thermal and zero-point expansion."]}, "run_times": {"this_property": ["r²SCAN+rVV10 single point with electric field gradients (44 atoms, 135 k-points): 19 s on 16 vCPUs (AMD EPYC).", "r²SCAN+rVV10 single point (44 atoms, 135 k-points): 31 s on 16 vCPUs (AMD EPYC).", "Together these used 13 vCPU-minutes."]}}